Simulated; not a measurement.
{"formula": "YZnAsO", "space_group": "P4/nmm", "property": "vacancy", "of": {"defect": "Zn vacancy", "charge": 0}, "method": {"name": "r²SCAN supercell, relaxed in a fixed cell", "program": "dft", "known_error": "In 25 pure metals the vacancy's energy was 0.3 eV from the measured one on average and up to 1.1 eV off, and five vacancies other than O's in compounds with a gap were 0.2 to 1.1 eV too low; no alloy or metallic compound was checked, and of magnetic compounds only two oxides, whose O vacancies were 0.3 and 0.9 eV too high."}, "notes": ["It is in a supercell of 64 atoms that repeats every 11.1 Å.", "In the compound the chemical potential of Zn is at most its element's, and wherever it is lower, the vacancy costs less by as much.", "This functional tends to spread holes that may really be localised, with a distortion and a deep level, and no starting structure was made to localise a single one.", "Only the neutral defect was calculated, though in a crystal with a gap a charged one may cost less.", "The remaining notes are on the crystal's structure and ground state.", "The gap in r²SCAN is typically 20 to 30% too narrow, by our tests."], "values": {"formation_energy_with_its_atom_put_in_its_element_eV": 1.15, "the_same_with_no_atom_moved_eV": 1.51, "element_as": "hcp Zn (space group P6_3/mmc)", "change_of_net_moment_muB": 0.0}, "structure": {"origin_choice": 2, "cell": {"a": 3.938, "c": 8.88}, "sites": [["Y", "2c", 0.25, 0.25, 0.3783], ["Zn", "2a", 0.75, 0.25, 0], ["As", "2c", 0.25, 0.25, 0.8197], ["O", "2b", 0.75, 0.25, 0.5]], "relaxed_in": "r²SCAN", "starting_structure": "a calculated one from the Materials Project"}, "ground_state": {"method": "r²SCAN", "program": "dft", "energy_above_hull_meV_per_atom": 0, "magnetic_order": "none"}, "notes_on_the_results": {"notes": ["Relaxing moves the nearest atoms: 4 As by 0.03 Å outwards; 4 Zn by 0.20 Å inwards.", "The crystal's gap in r²SCAN is 1.61 eV, and the vacancy leaves 2.0 holes in the valence band or near it.", "A learned potential (PET-OMat) gave DFT its first guess, and found no other low minimum by pushing the atoms around this vacancy. Two further starting structures for DFT had a new bond between two of the vacancy's anions. Those gave no clearly lower form. Also relaxed: the same site from a starting structure with bonded anions, 0.61 eV higher (its largest move is As's 0.68 Å and its shortest new contact is As–As at 2.61 Å); the same site from a starting structure with bonded anions, 0.66 eV higher (its largest move is As's 0.87 Å and its shortest new contact is As–As at 2.57 Å)."]}, "run_times": {"this_property": ["The learned potential PET-OMat, relaxations of a supercell with a vacancy (63 atoms, 1 defect position): 29 s on 16 vCPUs (AMD EPYC).", "r²SCAN relaxation in a fixed cell, 4 runs (2×2×2 k-mesh): from 19 s (64 atoms, 4 steps) to 28 s (63 atoms, 6 steps) on 16 vCPUs (AMD EPYC), summing to 96 s.", "r²SCAN single point, 7 runs (63 atoms): from 21 s (16 k-points) to 35 s (2×2×2 k-mesh, spin-polarised) on 16 vCPUs (AMD EPYC), summing to 3.1 min.", "r²SCAN single point, 2 runs: 5 s (8 atoms, 128 k-points) and 32 s (63 atoms, 2×2×2 k-mesh) on 4 vCPUs (AMD EPYC).", "r²SCAN single point (8 atoms, 64 k-points): 6 s on 4 vCPUs (AMD EPYC).", "Together these used 86 vCPU-minutes.", "Its runs, timed or not, include those on the perfect crystal, but not any shared ones behind its element's energy."]}}